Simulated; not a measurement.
{"material": "amorphous Zr₀.₈Si₀.₂O₂ on monolayer WS₂", "family": "amorphous insulators on monolayer channels", "design": {"channel": "WS2", "host": "Zr", "guest": "Si", "share": 0.2, "nitrogen": 0}, "what": "one cell of amorphous Zr₀.₈Si₀.₂O₂", "formula": "Zr28O70Si7", "method": "Quenched from the melt with the learned potential PET-MAD, which also gave the vibrations, and relaxed with its cell in r²SCAN (our DFT code). The gap with vibrations is from one snapshot, so its difference from the gap at rest is noisy. A gap is at Γ. It passes over one filled level for every 20 anions, and up to as many empty ones that are spread over fewer than ten atoms. The optical permittivity is from r²SCAN in VASP.", "check_against_measurements": {"summary": "This method failed its check, against 20 barriers for holes by photoemission on MoS₂ and WS₂ of one or more layers. A change of insulator was 1.31 eV off (root mean square), where 0.5 was allowed and predicting no change gives 1.28. The values were 1.0 eV off, and the worst, one each of TiO₂ and ZnO, 2.5 eV. Three changes of channel on silica were 0.95 eV off, against 0.57. Six conduction edges by internal photoemission were from 0.4 eV too low to 1.4 eV too high. These figures are from before hydrogen was tethered to the anions in the melt. The channel's gap, which the barrier for electrons subtracts, is unchecked, as are the density, the permittivity and the bonds.", "properties": {}}, "caveats": ["By our own rule, a cell is partly crystallised if its cations' strongest Bragg peak is over half a perfect crystal's. Glassy ones have 0.15 to 0.4 of it, and some lie between.", "The hybrid's gaps of these glasses can miss those of real films by about 2 eV either way. Silica's is 9.9 eV against a measured 8.9 (Afanas'ev and Stesmans, 2000)."], "quench_ps": 14.4, "partly_crystallised": false, "density_g_cm3": 4.404, "optical_permittivity_zz": 3.775, "gap_ev": {"r2scan": 4.271, "hse06": 5.359, "dielectric_dependent_pbe0": 6.272, "dielectric_dependent_pbe0_with_vibrations": 6.117}, "cations": {"Si": {"anions_around": 4.0, "median_bond_angstrom": 1.636}, "Zr": {"anions_around": 6.286, "median_bond_angstrom": 2.117}}, "largest_force_left_ev_angstrom": 0.038, "structure_from_learned_potential": {"lattice_angstrom": [[11.295, 0.0, 0.0], [0.0, 11.295, 0.0], [0.0, 0.0, 11.295]], "sites_fractional": [["O", 0.2164, 0.2297, 0.0996], ["O", 0.0035, 0.3515, 0.0212], ["O", 0.3178, 0.6711, 0.8759], ["O", 0.0579, 0.1554, 0.2823], ["O", 0.6408, 0.8054, 0.8594], ["O", 0.4518, 0.342, 0.2843], ["O", 0.9915, 0.6593, 0.9508], ["Zr", 0.7054, 0.6425, 0.4659], ["Zr", 0.4123, 0.2304, 0.4245], ["O", 0.2898, 0.5861, 0.2767], ["Zr", 0.436, 0.6161, 0.1775], ["O", 0.1061, 0.1927, 0.839], ["O", 0.3542, 0.4641, 0.0803], ["Zr", 0.1877, 0.4895, 0.3697], ["Zr", 0.481, 0.5029, 0.5895], ["O", 0.219, 0.2934, 0.4036], ["Zr", 0.3995, 0.5077, 0.9083], ["O", 0.1716, 0.7912, 0.9837], ["O", 0.3173, 0.8645, 0.534], ["O", 0.6779, 0.836, 0.4258], ["Zr", 0.9366, 0.492, 0.9259], ["Zr", 0.8873, 0.0439, 0.9791], ["Zr", 0.5825, 0.9996, 0.8208], ["O", 0.5096, 0.1643, 0.0755], ["O", 0.8448, 0.8828, 0.0612], ["O", 0.2994, 0.4867, 0.5219], ["Zr", 0.142, 0.6608, 0.8445], ["O", 0.7136, 0.3436, 0.133], ["O", 0.7144, 0.0126, 0.9437], ["O", 0.1806, 0.9071, 0.7605], ["Si", 0.8356, 0.6262, 0.1869], ["O", 0.6593, 0.9293, 0.6678], ["O", 0.8161, 0.2757, 0.6507], ["O", 0.3629, 0.1342, 0.2496], ["Zr", 0.7584, 0.495, 0.7178], ["O", 0.8761, 0.1634, 0.1028], ["Si", 0.2289, 0.4594, 0.6491], ["O", 0.8304, 0.5208, 0.5467], ["O", 0.5499, 0.3977, 0.9109], ["Si", 0.5796, 0.8366, 0.3202], ["O", 0.1461, 0.4868, 0.8972], ["O", 0.6034, 0.4019, 0.6824], ["O", 0.8804, 0.1371, 0.8168], ["Zr", 0.0097, 0.8091, 0.0596], ["Zr", 0.6367, 0.3829, 0.2999], ["Zr", 0.4621, 0.0122, 0.1475], ["Si", 0.3367, 0.9435, 0.4167], ["O", 0.3742, 0.0669, 0.4879], ["O", 0.5084, 0.9386, 0.9832], ["O", 0.9918, 0.2369, 0.4888], ["Zr", 0.9775, 0.6211, 0.59], ["O", 0.7824, 0.584, 0.3122], ["Zr", 0.7853, 0.223, 0.4788], ["Zr", 0.0503, 0.1954, 0.6692], ["O", 0.8615, 0.5053, 0.1053], ["O", 0.0223, 0.7517, 0.7214], ["O", 0.6171, 0.9056, 0.1964], ["O", 0.1632, 0.5838, 0.6763], ["O", 0.0757, 0.587, 0.4515], ["O", 0.5469, 0.7003, 0.3033], ["O", 0.9538, 0.7052, 0.1938], ["O", 0.3496, 0.3047, 0.9118], ["Zr", 0.3444, 0.8385, 0.9585], ["Si", 0.0352, 0.8931, 0.7512], ["O", 0.3469, 0.4387, 0.7327], ["O", 0.7133, 0.6634, 0.6623], ["O", 0.8728, 0.7522, 0.5152], ["O", 0.4971, 0.5925, 0.7539], ["O", 0.4335, 0.1034, 0.7564], ["O", 0.3022, 0.988, 0.0665], ["Si", 0.7806, 0.2338, 0.7866], ["Zr", 0.4797, 0.28, 0.7667], ["O", 0.7966, 0.3542, 0.8626], ["O", 0.6084, 0.2324, 0.4184], ["O", 0.4293, 0.8763, 0.7737], ["O", 0.8053, 0.0543, 0.467], ["O", 0.4033, 0.778, 0.1105], ["O", 0.0454, 0.3825, 0.2976], ["Zr", 0.3895, 0.2823, 0.1195], ["O", 0.5772, 0.5057, 0.1863], ["O", 0.5186, 0.6084, 0.0001], ["Zr", 0.6613, 0.4905, 0.0206], ["O", 0.1792, 0.1008, 0.6211], ["Zr", 0.6772, 0.8377, 0.0277], ["O", 0.4331, 0.2957, 0.5848], ["O", 0.8117, 0.3203, 0.337], ["O", 0.7287, 0.6812, 0.1049], ["O", 0.5255, 0.6732, 0.5426], ["O", 0.9821, 0.9139, 0.8825], ["Zr", 0.1796, 0.062, 0.1894], ["Zr", 0.3106, 0.9886, 0.6652], ["Zr", 0.8035, 0.9106, 0.5622], ["Zr", 0.1672, 0.3089, 0.945], ["O", 0.0515, 0.9822, 0.0989], ["Si", 0.0783, 0.2608, 0.3741], ["O", 0.7643, 0.5651, 0.8899], ["O", 0.9595, 0.9676, 0.653], ["O", 0.6052, 0.4836, 0.451], ["O", 0.458, 0.9172, 0.3388], ["O", 0.6441, 0.1821, 0.7871], ["Zr", 0.5567, 0.7468, 0.7089], ["O", 0.2294, 0.9527, 0.3246], ["Zr", 0.893, 0.3197, 0.1685], ["O", 0.9428, 0.514, 0.7452], ["O", 0.1371, 0.3519, 0.6525]]}, "structure_after_r2scan": {"lattice_angstrom": [[10.965, -0.126, -0.172], [-0.126, 11.712, 0.046], [-0.172, 0.046, 11.369]], "sites_fractional": [["O", 0.2189, 0.2152, 0.0882], ["O", 0.9993, 0.3512, 0.0224], ["O", 0.3279, 0.6673, 0.8656], ["O", 0.0695, 0.1502, 0.2811], ["O", 0.6248, 0.787, 0.8651], ["O", 0.4531, 0.3321, 0.2853], ["O", 0.0026, 0.6501, 0.9637], ["Zr", 0.6981, 0.6554, 0.4602], ["Zr", 0.4105, 0.229, 0.4306], ["O", 0.2757, 0.5802, 0.2662], ["Zr", 0.4303, 0.6112, 0.1791], ["O", 0.1014, 0.2101, 0.8262], ["O", 0.348, 0.4449, 0.0781], ["Zr", 0.1778, 0.4868, 0.3683], ["Zr", 0.4901, 0.5017, 0.586], ["O", 0.2233, 0.2984, 0.401], ["Zr", 0.39, 0.4984, 0.911], ["O", 0.1726, 0.7919, 0.9642], ["O", 0.3193, 0.8731, 0.5382], ["O", 0.6774, 0.8357, 0.4187], ["Zr", 0.9372, 0.4931, 0.9335], ["Zr", 0.8863, 0.036, 0.9976], ["Zr", 0.5789, 0.0059, 0.8204], ["O", 0.5072, 0.1622, 0.0642], ["O", 0.8435, 0.8692, 0.0666], ["O", 0.301, 0.4948, 0.5155], ["Zr", 0.1413, 0.6545, 0.8425], ["O", 0.7, 0.3447, 0.1339], ["O", 0.7128, 0.9954, 0.9472], ["O", 0.1759, 0.935, 0.7657], ["Si", 0.8392, 0.6254, 0.1913], ["O", 0.6459, 0.9422, 0.6741], ["O", 0.846, 0.2298, 0.6536], ["O", 0.3688, 0.1299, 0.246], ["Zr", 0.738, 0.5041, 0.7392], ["O", 0.8678, 0.1585, 0.1161], ["Si", 0.232, 0.4739, 0.6419], ["O", 0.802, 0.5495, 0.5741], ["O", 0.5533, 0.4047, 0.9048], ["Si", 0.5744, 0.8361, 0.3145], ["O", 0.1606, 0.4841, 0.8975], ["O", 0.6128, 0.3876, 0.6726], ["O", 0.8768, 0.1415, 0.859], ["Zr", 0.0122, 0.8047, 0.0562], ["Zr", 0.636, 0.383, 0.3101], ["Zr", 0.4678, 0.0151, 0.1428], ["Si", 0.3383, 0.9455, 0.4187], ["O", 0.3817, 0.0669, 0.4834], ["O", 0.5055, 0.9383, 0.9825], ["O", 0.9927, 0.235, 0.4763], ["Zr", 0.9744, 0.6314, 0.593], ["O", 0.7887, 0.5931, 0.3196], ["Zr", 0.7879, 0.2054, 0.479], ["Zr", 0.0595, 0.2119, 0.655], ["O", 0.8612, 0.5041, 0.117], ["O", 0.0338, 0.7591, 0.7266], ["O", 0.615, 0.9015, 0.1935], ["O", 0.1646, 0.5907, 0.6722], ["O", 0.0588, 0.5634, 0.4579], ["O", 0.5411, 0.7024, 0.3029], ["O", 0.9622, 0.7028, 0.1919], ["O", 0.3466, 0.3075, 0.8955], ["Zr", 0.3501, 0.8322, 0.95], ["Si", 0.0316, 0.896, 0.7608], ["O", 0.3575, 0.4613, 0.7259], ["O", 0.721, 0.7457, 0.6335], ["O", 0.8927, 0.759, 0.5041], ["O", 0.5696, 0.5864, 0.7373], ["O", 0.4311, 0.1092, 0.757], ["O", 0.3041, 0.9723, 0.0762], ["Si", 0.7924, 0.2288, 0.789], ["Zr", 0.483, 0.2815, 0.7652], ["O", 0.8107, 0.3591, 0.8355], ["O", 0.6063, 0.2387, 0.4327], ["O", 0.4261, 0.8839, 0.7718], ["O", 0.7908, 0.0453, 0.4674], ["O", 0.4109, 0.7627, 0.098], ["O", 0.0427, 0.3713, 0.2878], ["Zr", 0.3927, 0.2742, 0.1218], ["O", 0.5735, 0.5062, 0.1998], ["O", 0.5091, 0.5946, 0.007], ["Zr", 0.6552, 0.4934, 0.0363], ["O", 0.1834, 0.1122, 0.6091], ["Zr", 0.6693, 0.8291, 0.0275], ["O", 0.4216, 0.2974, 0.5886], ["O", 0.8074, 0.3103, 0.3359], ["O", 0.725, 0.6747, 0.1086], ["O", 0.5161, 0.6695, 0.5421], ["O", 0.9727, 0.9073, 0.8887], ["Zr", 0.1838, 0.0556, 0.1898], ["Zr", 0.3074, 0.9979, 0.6646], ["Zr", 0.7996, 0.8988, 0.566], ["Zr", 0.1646, 0.3096, 0.9451], ["O", 0.0497, 0.9753, 0.1001], ["Si", 0.0824, 0.2565, 0.3655], ["O", 0.7649, 0.558, 0.9077], ["O", 0.947, 0.9611, 0.6626], ["O", 0.6007, 0.4898, 0.4454], ["O", 0.4553, 0.9149, 0.3368], ["O", 0.6483, 0.185, 0.791], ["Zr", 0.5576, 0.7619, 0.6991], ["O", 0.2241, 0.9528, 0.3285], ["Zr", 0.884, 0.3145, 0.1672], ["O", 0.9423, 0.5407, 0.7585], ["O", 0.1405, 0.3661, 0.6412]]}, "run_times": ["r²SCAN and HSE06 on the channel in our DFT code, 2 runs (3 to 12 atoms): 22 to 28 s each on 16 vCPUs (AMD EPYC, Intel Xeon).", "melt, quench and vibrations of the glass with PET-MAD, 6 runs (105 atoms): 1,976 to 2,163 s each on 4 vCPUs (AMD EPYC).", "r²SCAN relaxation of the glass in our DFT code, 6 runs (105 atoms): 172 to 545 s each on 16 vCPUs (AMD EPYC, Intel Xeon).", "levels of the glass in our DFT code, once with HSE06 and twice with dielectric-dependent PBE0, 6 runs (105 atoms): 219 to 463 s each on 16 vCPUs (AMD EPYC, Intel Xeon).", "melt and quench of the film with PET-MAD, 16 runs (132 atoms): 818 to 2,270 s each on 4 vCPUs (AMD EPYC, Intel Xeon).", "relaxation of the sheet on the film with PET-MAD and D3, 16 runs (168 atoms): 542 to 811 s each on 4 vCPUs (AMD EPYC).", "r²SCAN+rVV10 relaxation of the stack in our DFT code, 16 runs (168 atoms): 67 to 172 s each on 16 vCPUs (AMD EPYC, Intel Xeon)."]}